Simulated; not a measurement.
{"defect": "N in place of O", "place": "5.2 Å into the amorphous Al₂O₃ from interface 1, amorphous InGaZn₄O₇ under amorphous Al₂O₃", "stack": "amorphous Al₂O₃ on amorphous InGaZn₄O₇", "series": ["N on the O site in a stack of amorphous Al₂O₃ on amorphous InGaZn₄O₇, by its depth at interface 1, amorphous InGaZn₄O₇ under amorphous Al₂O₃"], "model": "The clean cell has 273 atoms and is 11.0 × 11.0 Å in the plane. It repeats 14 Å of amorphous InGaZn₄O₇ and 11 Å of amorphous Al₂O₃, with no vacuum. The periodic stack has 14 Å of amorphous InGaZn₄O₇ and 11 Å of amorphous Al₂O₃, with two abrupt interfaces and no hydrogen. Both glasses were melted and quenched together, with walls to keep their cations from mixing, on the learned potential NEP89, and then annealed on the learned potential PET-MAD, while a restraint kept the layers from polarising along the normal. This one was chosen from 10 that r²SCAN relaxed, by their energies, gaps, built-in fields and odd coordinations. r²SCAN aged it by keeping whichever of 490 local disturbances lowered it, and relaxed its atoms and its period at a fixed area. The disorder of so small a cell leaves a built-in field of about 0.6 V/nm in the amorphous Al₂O₃, in r²SCAN. It is one model of many possible local structures.", "method": "Plane-wave PAW DFT in our DFT code, with waves that fade out about a cutoff of 510 eV and end at 561, the one k-point (¼, ¼, ¼) and 0.01 eV of Gaussian smearing. The meta-GGA r²SCAN and the screened hybrid HSE06 each relaxed all the atoms, at a fixed lattice. The learned potential PET-MAD, which knows no charge, relaxed 50 starts near this site and proposed 14 forms. Rough neutral single points, and then the relaxed states' orbitals, suggested which charges could be stable with the Fermi level between about -0.2 and 4.1 eV on HSE06's scale below. No charge past ±4 was tried, nor past ±2 in a cell that differs from the clean one only by an O atom or an added H. This case is an exception, as its search went on to +5. r²SCAN relaxed the likeliest forms, and some that were built by rule, with the charge +5, +3, +2, +1, 0 or −1. In each charge that it held, it also relaxed any new form among the lowest two that another learned potential found from those forms and 32 or more distortions. That search had two rounds, whose starts and forms are counted together, repeats included. The second had more and other distortions, and handed up to twice as many forms to r²SCAN. There were also starts with the guest bonded to nearby O atoms, as nitrite, sulfite or selenite, and with any H of its own as a proton beside it. HSE06 relaxed the lowest of them and further starts, with the charge +5, +4, +3, +2, +1, 0 or −1. Each charge's lowest state was then solved again, in every functional, with a free spin and a search for lower electronic states. A charge counts only if it stays at the defect. Its periodic images are removed by this study's own solution of Komsa and Pasquarello's model, with a Gaussian charge and a fitted dipole between layers of calculated permittivity, lined up at the far atoms. As a check, HSE06 relaxed each state again in a cell of twice the area, without that search. A layer's band edges are calculated apart, in the same functional on a k-mesh, and lined up by the potential at its inner atoms. They are the bulk material's, and lack a thin layer's confinement, though a monolayer's are those of the lone sheet. A crystal's have r²SCAN's shift from spin–orbit coupling, which nothing else has, and a glass's lie in the tails of its bands. No energy has vibrations or temperature.", "known_errors": "Against 10 measured levels of dangling bonds at Si and SiC under SiO₂, HSE06 was 0.58 eV off on average (28% of the gap). That failed our check, as it did no better between like cases than predicting no change. On Si its +1/0 levels were on average 0.31 eV too low (28%), and its 0/−1 levels 0.13 eV too high (12%). On SiC those of a C adatom over a second-layer C, which may not be the measured centre, were 2.01 eV too high (62%). Against 46 measured levels of main-group defects in bulk crystals, placed in the middle of such stacks' channels, HSE06 gave a value for 43, and was 0.13 eV off on average (7% of the gap). That missed our marks, but beat predicting no change between like cases. Against 24 measured levels of transition metals placed likewise, HSE06 was 0.18 eV off on average (13% of the gap). That passed our check. Against 9 measured levels in insulators, which are less surely assigned, HSE06 gave a value for 7, and was 0.54 eV off on average (8% of the insulator's calculated gap), mostly too low. That missed our marks, but beat predicting no change between like cases. Against 36 measured valence offsets at insulators, HSE06 was 0.73 eV off on average (36% of their size), mostly too low. That missed our marks, but beat predicting no change between like cases. HSE06's isotropic hyperfine couplings were a median of 22% from 9 measured ones. That missed our marks, but beat predicting no change between like cases. A 4×4 k-mesh moved r²SCAN's formation energies of seven defects by up to 0.03 eV (about 1%) in a stack on Si that is 12 Å wide, and a Si vacancy's by 0.18 eV (about 5%) in one of 11 Å. The search for forms had one round unless the method says two, and it can miss a lower one, above all in a glass. After one round, a harder search put some charge over 0.1 eV lower in r²SCAN in 18 of 70 random defects, by 0.55 eV on average (19% of those formation energies) and up to 1.3. After two, a third round did so in 8 of 50 others, by 0.47 eV on average (23% of those formation energies) and up to 1.0. A state with fewer than two unpaired electrons had our DFT code's light search for lower electronic states, and its standard one lowered none of 180 such states. In 139 defects, VASP's r²SCAN levels on the same structures differed by 0.02 eV on average (0.8% of the first layer's HSE06 gap).", "notes": ["In HSE06's charge +3 and +2 the stack has rebonded well beyond the defect, and an atom over 5 Å away has moved by over 1 Å. Its energy and levels include that rearrangement.", "In HSE06's charge +2 the atoms that have moved or rebonded reach nearly or right across the cell, so that form may need its own periodic images. ", "The defect may have further levels in its own layer's wider gap, since a charge whose orbital lies in the bands of amorphous InGaZn₄O₇ can't be kept on it here.", "In the cell of twice the area, the stack rearranged far from the defect in charge +3, so that gives no check."], "conventions": "Edges, levels and orbitals count from each functional's own valence edge of amorphous InGaZn₄O₇, where that layer comes nearest to the defect. A formation energy has the Fermi level there, and exchanges atoms with N₂ molecules and O₂ molecules. Atoms keep their numbers in the clean stack. The near atoms' places count from the defect's centre, with z across the layers. Each is at its periodic image nearest that, so a bond may cross the cell's edge. An IAO charge is an atom's charge in our DFT code's intrinsic atomic orbitals. A distortion includes any shift of whole layers against each other, which so small a cell can exaggerate.", "the_site_in_the_clean_stack_in_HSE06": {"atoms": [{"atom": "O250", "bonds_angstrom": ["Al 1.773", "Al 1.852", "Al 1.893"], "bond_angles_degrees": [110.7, 123.1, 124.5], "iao_charge": -0.88}]}, "band_edges_eV": {"HSE06": {"amorphous InGaZn₄O₇": {"valence": 0.0, "conduction": 2.47}, "amorphous Al₂O₃": {"valence": -0.15, "conduction": 5.29}}, "TASK": {"amorphous InGaZn₄O₇": {"valence": 0.0, "conduction": 2.25}, "amorphous Al₂O₃": {"valence": -0.3, "conduction": 5.82}}, "r²SCAN": {"amorphous InGaZn₄O₇": {"valence": 0.0, "conduction": 1.32}, "amorphous Al₂O₃": {"valence": -0.18, "conduction": 4.2}}}, "lowest held charges as the Fermi level rises through the gap of amorphous InGaZn₄O₇": {"HSE06": ["+3", "+1", "−1"], "TASK": ["+1", "0", "−1"], "r²SCAN": ["+3", "+1", "0", "−1"]}, "charge_transition_levels": [{"charges": "+3/+2", "eV": {"HSE06": 1.72, "TASK": 0.24, "r²SCAN": 0.71}, "against amorphous InGaZn₄O₇": {"in the gap": ["HSE06", "HISS", "TASK", "r²SCAN"]}, "in_HSE06": {"both_charges_can_be_the_lowest": false, "note": "The two charges differ in their bonds, so the distortion and any relaxation energy include that rebonding, which may have a barrier.", "from the edges of amorphous InGaZn₄O₇, eV": {"over_valence": 1.72, "under_conduction": 0.76}, "from the edges of amorphous Al₂O₃, eV": {"over_valence": 1.86, "under_conduction": 3.57}}}, {"charges": "+3/+1", "eV": {"HSE06": 1.2, "TASK": -0.13, "r²SCAN": 0.19}, "against amorphous InGaZn₄O₇": {"in the gap": ["HSE06", "HISS", "r²SCAN"], "under the valence edge": ["TASK"]}, "in_HSE06": {"both_charges_can_be_the_lowest": true, "note": "The two charges differ in their bonds, so the distortion and any relaxation energy include that rebonding, which may have a barrier.", "from the edges of amorphous InGaZn₄O₇, eV": {"over_valence": 1.2, "under_conduction": 1.28}, "from the edges of amorphous Al₂O₃, eV": {"over_valence": 1.34, "under_conduction": 4.09}}}, {"charges": "+2/+1", "eV": {"HSE06": 0.68, "TASK": -0.51, "r²SCAN": -0.32}, "against amorphous InGaZn₄O₇": {"in the gap": ["HSE06", "HISS"], "under the valence edge": ["TASK", "r²SCAN"]}, "in_HSE06": {"both_charges_can_be_the_lowest": false, "mass_weighted_distortion_angstrom_root_u": 14.0, "note": "The two charges differ in their bonds, so the distortion and any relaxation energy include that rebonding, which may have a barrier.", "note_on_the_distortion": "Its largest move is O230's, about 6 Å from the defect, and may be a rearrangement of the stack's own. The atoms within 5 Å of the defect give 9.1 Å√u.", "from the edges of amorphous InGaZn₄O₇, eV": {"over_valence": 0.68, "under_conduction": 1.8}, "from the edges of amorphous Al₂O₃, eV": {"over_valence": 0.82, "under_conduction": 4.61}}}, {"charges": "+1/0", "eV": {"HSE06": 2.12, "TASK": 0.95, "r²SCAN": 1.06}, "against amorphous InGaZn₄O₇": {"in the gap": ["HSE06", "HISS", "TASK", "r²SCAN"]}, "in_HSE06": {"both_charges_can_be_the_lowest": false, "mass_weighted_distortion_angstrom_root_u": 6.8, "note": "The two charges differ in their bonds, so the distortion and any relaxation energy include that rebonding, which may have a barrier.", "from the edges of amorphous InGaZn₄O₇, eV": {"over_valence": 2.12, "under_conduction": 0.36}, "from the edges of amorphous Al₂O₃, eV": {"over_valence": 2.26, "under_conduction": 3.17}, "eV in a cell of twice the area": 2.06}}, {"charges": "+1/−1", "eV": {"HSE06": 2.08, "TASK": 1.07, "r²SCAN": 1.16}, "against amorphous InGaZn₄O₇": {"in the gap": ["HSE06", "HISS", "TASK", "r²SCAN"]}, "in_HSE06": {"both_charges_can_be_the_lowest": true, "mass_weighted_distortion_angstrom_root_u": 9.0, "note": "The two charges differ in their bonds, so the distortion and any relaxation energy include that rebonding, which may have a barrier.", "from the edges of amorphous InGaZn₄O₇, eV": {"over_valence": 2.08, "under_conduction": 0.4}, "from the edges of amorphous Al₂O₃, eV": {"over_valence": 2.22, "under_conduction": 3.21}, "eV in a cell of twice the area": 2.03}}, {"charges": "0/−1", "eV": {"HSE06": 2.04, "TASK": 1.2, "r²SCAN": 1.26}, "against amorphous InGaZn₄O₇": {"in the gap": ["HSE06", "HISS", "TASK", "r²SCAN"]}, "in_HSE06": {"both_charges_can_be_the_lowest": false, "mass_weighted_distortion_angstrom_root_u": 4.7, "note": "The two charges differ in their bonds, so the distortion and any relaxation energy include that rebonding, which may have a barrier.", "from the edges of amorphous InGaZn₄O₇, eV": {"over_valence": 2.04, "under_conduction": 0.44}, "from the edges of amorphous Al₂O₃, eV": {"over_valence": 2.18, "under_conduction": 3.25}, "at the fixed atoms of charge −1": {"vertical_level_eV": 0.14, "relaxation_energy_eV": 1.9}, "eV in a cell of twice the area": 2.0}}], "U = E(q+1) + E(q−1) − 2E(q), in eV, by q": {"+2": {"HSE06": -1.04, "TASK": -0.75, "r²SCAN": -1.03}, "+1": {"HSE06": 1.44, "TASK": 1.46, "r²SCAN": 1.38}, "0": {"HSE06": -0.08, "TASK": 0.25, "r²SCAN": 0.2}}, "charge_states": [{"charge": "+3", "formation_energy_eV": {"r²SCAN": 3.44}, "in_HSE06": {"net_spin_moment_mu_B": 0, "atoms": [{"atom": "N274", "bonds_angstrom": {"O220": 1.434, "O243": 1.476, "Al174": 1.913, "Al190": 2.115}, "bond_angles_degrees": [65.0, 105.0, 106.2, 108.3, 121.0, 130.9], "iao_charge": -0.16}, {"atom": "Ga3", "bonds_angstrom": {"O259": 1.83, "O102": 1.833, "O88": 1.883, "O140": 1.895}, "bond_angles_degrees": [86.9, 94.9, 102.7, 115.7, 116.5, 135.0], "iao_charge": 0.97, "iao_charge_in_the_clean_stack": 0.97}, {"atom": "O77", "bonds_angstrom": {"Ga4": 1.834, "Ga9": 1.865, "Zn38": 2.156}, "bond_angles_degrees": [100.3, 109.9, 131.3], "iao_charge": -0.87, "iao_charge_in_the_clean_stack": -0.79}, {"atom": "Ga9", "bonds_angstrom": {"O247": 1.802, "O258": 1.805, "O77": 1.865, "O237": 1.917}, "bond_angles_degrees": [96.0, 101.7, 109.2, 111.1, 118.3, 120.6], "iao_charge": 1.06, "iao_charge_in_the_clean_stack": 1.06}, {"atom": "O104", "bonds_angstrom": {"Al186": 1.748, "Zn38": 1.845, "Zn24": 2.068}, "bond_angles_degrees": [97.6, 122.1, 140.0], "iao_charge": -1.13, "iao_charge_in_the_clean_stack": -1.06}, {"atom": "Zn34", "bonds_angstrom": {"O255": 1.94, "O203": 1.956, "O215": 2.102, "O143": 2.115}, "bond_angles_degrees": [95.5, 96.0, 104.0, 110.6, 116.1, 130.5], "iao_charge": 1.53, "iao_charge_in_the_clean_stack": 1.54}, {"atom": "O222", "bonds_angstrom": {"Al162": 1.744, "Al144": 1.901, "Al168": 1.963}, "bond_angles_degrees": [91.5, 128.9, 130.6], "iao_charge": -0.9, "iao_charge_in_the_clean_stack": -0.95}, {"atom": "Zn38", "bonds_angstrom": {"O104": 1.845, "O118": 1.951, "O102": 1.979, "O77": 2.156}, "bond_angles_degrees": [82.1, 85.0, 95.6, 111.9, 113.2, 148.7], "iao_charge": 1.52, "iao_charge_in_the_clean_stack": 1.51}], "new_bonds_angstrom": {"Zn34–O143": 2.11, "Zn38–O77": 2.16, "O101–Al186": 1.85, "O133–Al182": 1.88, "O137–Al160": 2.18, "Al160–O256": 1.81, "Al174–N274": 1.91, "Al179–O230": 1.74, "Al190–N274": 2.12, "O220–N274": 1.43, "O243–N274": 1.48}, "broken_bonds_angstrom": {"Ga3–O77": 2.53, "Ga9–O104": 2.8, "Zn34–O222": 2.58, "Zn38–O269": 3.08, "O101–Al146": 2.59, "Al167–O256": 3.13, "Al179–O220": 3.43, "Al181–O230": 3.21, "Al182–O227": 2.74, "Al194–O243": 3.24}, "largest_move_of_a_host_atom_angstrom": {"within 5 Å": 1.34, "beyond": 1.04}, "included_correction_for_periodic_images_eV": 0.55, "near_atoms_angstrom": {"N274": [0.03, 0.0, -0.12], "O220": [-1.09, 0.65, -0.72], "O243": [-0.16, -1.46, -0.25], "Al190": [0.98, 0.3, 1.75], "Al174": [0.97, -0.82, -1.58], "O272": [0.0, -1.03, 2.36], "O73": [0.93, 2.23, -0.99], "Al162": [-0.3, 1.6, -2.15], "Al171": [-0.46, -2.3, 1.33], "O196": [2.55, -0.29, 1.2], "Al160": [-2.84, 0.47, -0.2], "O263": [0.8, 2.03, 1.91], "O213": [0.28, 0.13, -2.92], "O246": [2.61, -0.16, -1.66], "Al183": [0.6, 3.08, 0.53], "O268": [-2.87, 0.12, 1.53], "O134": [-3.25, -1.24, -0.4], "O222": [-0.52, 3.07, -3.06], "Al144": [-2.0, 4.27, -3.13], "Al168": [0.74, 4.53, -3.36], "O203": [-1.93, 1.58, -5.13], "Ga4": [1.98, 2.21, -5.21], "O215": [0.98, 3.83, -5.03], "Zn34": [-0.93, 3.2, -5.61], "Zn24": [-3.59, 2.62, -5.1], "O247": [-4.96, 1.15, -4.72], "O255": [-2.28, 4.46, -5.0], "Al186": [-4.85, 4.22, -3.06], "O77": [3.53, 2.55, -6.11], "O104": [-5.19, 3.88, -4.74], "Ga9": [5.13, 1.6, -6.22], "O118": [2.96, -5.08, -5.79], "Zn38": [4.28, 4.5, -5.57], "O143": [-1.28, 3.04, -7.69], "O258": [4.63, 0.13, -7.14], "O237": [-4.38, 2.42, -7.11], "O259": [1.62, 3.59, -7.9], "Ga3": [3.36, 3.56, -8.43], "O102": [4.52, 4.66, -7.53], "O140": [3.51, 1.86, -9.27], "O88": [3.72, 4.31, -10.12]}}, "higher_forms_without_the_electronic_search": {"r²SCAN": [{"eV_higher": 0.54, "net_spin_moment_mu_B": 0, "new_bonds_angstrom": {"Zn34–O143": 2.16, "O133–Al182": 1.88, "O137–Al160": 2.19, "Al160–O256": 1.83, "Al174–N274": 1.91, "Al179–O230": 1.77, "Al190–N274": 2.13, "O220–N274": 1.45, "O243–N274": 1.51}, "broken_bonds_angstrom": {"Zn34–O222": 2.44, "Al167–O256": 3.16, "Al179–O220": 3.42, "Al181–O230": 2.97, "Al182–O227": 2.77, "Al194–O243": 3.22}}]}}, {"charge": "+2", "formation_energy_eV": {"HSE06": 2.17, "r²SCAN": 4.14}, "in_HSE06": {"net_spin_moment_mu_B": 1, "atoms": [{"atom": "N274", "bonds_angstrom": {"O243": 1.385, "Al174": 1.828, "Al190": 1.966}, "bond_angles_degrees": [75.8, 116.1, 138.6], "iao_charge": -0.34}, {"atom": "Ga9", "bonds_angstrom": {"O247": 1.79, "O258": 1.804, "O77": 1.871, "O237": 1.906}, "bond_angles_degrees": [96.2, 100.2, 109.4, 109.6, 117.8, 123.5], "iao_charge": 1.06, "iao_charge_in_the_clean_stack": 1.06}, {"atom": "O104", "bonds_angstrom": {"Al186": 1.761, "Zn38": 1.839, "Zn24": 2.076}, "bond_angles_degrees": [96.3, 118.4, 145.0], "iao_charge": -1.12, "iao_charge_in_the_clean_stack": -1.06}, {"atom": "Zn34", "bonds_angstrom": {"O255": 1.919, "O203": 1.962, "O215": 2.125, "O143": 2.172}, "bond_angles_degrees": [94.5, 97.3, 100.8, 110.2, 115.6, 133.1], "iao_charge": 1.54, "iao_charge_in_the_clean_stack": 1.54}, {"atom": "O222", "bonds_angstrom": {"Al162": 1.758, "Al144": 1.873, "Al168": 1.88}, "bond_angles_degrees": [93.9, 121.5, 134.0], "iao_charge": -0.92, "iao_charge_in_the_clean_stack": -0.95}, {"atom": "Zn38", "bonds_angstrom": {"O104": 1.839, "O118": 1.941, "O102": 1.972, "O77": 2.257}, "bond_angles_degrees": [77.9, 85.4, 93.7, 109.6, 110.3, 154.4], "iao_charge": 1.52, "iao_charge_in_the_clean_stack": 1.51}, {"atom": "O269", "bonds_angstrom": {"Al192": 1.768, "Al146": 1.836, "Zn48": 1.927}, "bond_angles_degrees": [104.5, 105.5, 119.5], "iao_charge": -1.05, "iao_charge_in_the_clean_stack": -1.08}, {"atom": "O101", "bonds_angstrom": {"Al186": 1.876, "Al192": 1.902, "Al146": 2.083, "Al144": 2.224}, "bond_angles_degrees": [86.2, 87.1, 88.7, 92.0, 107.6, 174.3], "iao_charge": -0.89, "iao_charge_in_the_clean_stack": -0.89}], "new_bonds_angstrom": {"Zn34–O143": 2.17, "Zn38–O77": 2.26, "O87–Al192": 2.08, "O101–Al186": 1.88, "O133–Al182": 1.88, "Al160–O256": 1.89, "Al174–N274": 1.83, "Al179–O230": 1.83, "Al181–O246": 2.22, "Al190–N274": 1.97, "O243–N274": 1.38}, "broken_bonds_angstrom": {"Ga9–O104": 2.76, "Zn34–O222": 2.44, "Zn38–O269": 2.85, "O101–Al149": 2.6, "Al167–O256": 2.69, "Al181–O230": 3.43, "Al182–O227": 2.73, "Al194–O243": 3.14}, "largest_move_of_a_host_atom_angstrom": {"within 5 Å": 1.18, "beyond": 1.16}, "hirshfeld_spins": {"N274": 0.63, "O243": 0.23}, "hyperfine_couplings_MHz": [{"atom": "N274", "isotope": "N-14", "isotropic": 34.6, "principal_values": [-4.4, -3.1, 111.3]}, {"atom": "O243", "isotope": "O-17", "isotropic": -25.8, "principal_values": [-110.4, 15.1, 18.0]}, {"atom": "O196", "isotope": "O-17", "isotropic": -16.8, "principal_values": [-27.2, -11.6, -11.5]}, {"atom": "Al174", "isotope": "Al-27", "isotropic": -21.9, "principal_values": [-24.4, -22.6, -18.7]}], "localised_orbitals": [{"eV": -1.02, "spin": "down", "filling": 1.0, "share_on_the_near_atoms": 0.48, "largest_shares": {"N274": 0.2, "O243": 0.09, "O137": 0.05, "O272": 0.03}}, {"eV": -0.8, "spin": "up", "filling": 1.0, "share_on_the_near_atoms": 0.61, "largest_shares": {"N274": 0.3, "O243": 0.16, "O220": 0.07, "O196": 0.05}}, {"eV": 3.07, "spin": "down", "filling": 0.0, "share_on_the_near_atoms": 0.97, "largest_shares": {"N274": 0.61, "O243": 0.22}}], "included_correction_for_periodic_images_eV": 0.22, "near_atoms_angstrom": {"N274": [0.36, -0.27, 0.02], "O243": [-0.01, -1.6, -0.13], "Al174": [1.0, -0.74, -1.63], "Al190": [1.06, 0.23, 1.79], "O73": [0.84, 2.1, -1.07], "O272": [0.09, 2.45], "O220": [-1.92, 1.2, -1.51], "Al171": [-0.4, -2.39, 1.43], "O263": [0.8, 1.96, 1.85], "Al162": [-0.47, 1.6, -2.29], "O196": [2.69, -0.24, 1.25], "O213": [0.24, 0.1, -2.97], "Al160": [-2.93, 0.54, -0.22], "Al183": [0.57, 2.99, 0.43], "O268": [-2.75, 0.1, 1.5], "O246": [2.63, -0.01, -1.75], "O134": [-3.2, -1.22, -0.44], "O222": [-0.47, 3.11, -3.18], "Al144": [-1.96, 4.25, -3.18], "O203": [-1.9, 1.55, -5.13], "Al168": [0.77, 4.52, -3.37], "O215": [1.04, 3.88, -5.07], "Zn34": [-0.9, 3.18, -5.59], "Zn24": [-3.57, 2.57, -5.13], "O247": [-4.99, 1.14, -4.8], "O255": [-2.23, 4.45, -5.04], "Al186": [-4.83, 4.19, -3.13], "O101": [-3.68, -5.34, -3.27], "Al192": [-5.25, -4.28, -3.42], "O77": [3.53, 2.59, -6.26], "Zn48": [-5.02, -2.4, -5.65], "Al146": [-3.23, -5.09, -5.29], "O104": [-5.16, 3.87, -4.83], "O118": [2.96, -5.05, -5.8], "O269": [-4.85, -4.25, -5.15], "Ga9": [5.13, 1.63, -6.28], "O143": [-1.32, 3.04, -7.71], "Zn38": [4.33, 4.59, -5.59], "O258": [4.61, 0.16, -7.19], "O237": [-4.37, 2.42, -7.16], "O102": [4.53, 4.7, -7.54]}}}, {"charge": "+1", "formation_energy_eV": {"HSE06": 2.85, "r²SCAN": 3.82}, "in_HSE06": {"net_spin_moment_mu_B": 0, "atoms": [{"atom": "N274", "bonds_angstrom": {"O243": 1.54, "Al160": 1.891, "Al174": 1.897, "Al190": 1.956}, "bond_angles_degrees": [64.0, 103.8, 104.2, 118.0, 120.5, 121.4], "iao_charge": -0.67}, {"atom": "Al194", "bonds_angstrom": {"O209": 1.761, "O232": 1.765, "O70": 1.77, "O211": 1.787}, "bond_angles_degrees": [96.1, 101.4, 102.1, 110.4, 119.8, 127.9], "iao_charge": 1.36, "iao_charge_in_the_clean_stack": 1.32}, {"atom": "O243", "bonds_angstrom": {"N274": 1.54, "Al171": 1.766, "Al174": 1.845}, "bond_angles_degrees": [67.5, 108.2, 165.2], "iao_charge": -0.57, "iao_charge_in_the_clean_stack": -0.89}], "new_bonds_angstrom": {"Al160–N274": 1.89, "Al174–N274": 1.9, "Al190–N274": 1.96, "O243–N274": 1.54}, "broken_bonds_angstrom": {"Al194–O243": 3.07}, "largest_move_of_a_host_atom_angstrom": {"within 5 Å": 0.99, "beyond": 0.25}, "included_correction_for_periodic_images_eV": 0.08, "near_atoms_angstrom": {"N274": [-0.01, -0.17, 0.03], "O243": [0.11, -1.7, -0.13], "Al160": [-1.87, 0.17, -0.06], "Al174": [0.96, -0.78, -1.48], "Al190": [0.99, 0.21, 1.67], "O73": [0.99, 2.17], "O220": [-1.84, 1.38, -1.36], "O272": [0.08, -1.14, 2.44], "O263": [0.72, 1.95, 1.8], "Al162": [-0.32, 1.65, -2.25], "Al171": [-0.35, -2.44, 1.41], "O213": [0.22, 0.06, -2.87], "O196": [2.61, -0.38, 1.24], "Al183": [0.55, 2.99, 0.39], "O246": [2.62, -0.1, -1.64], "O268": [-2.74, 0.26, 1.48], "O134": [-3.0, -1.12, -0.46], "O211": [1.17, -2.26, -2.51], "O232": [-0.09, -4.33, -0.89], "Al194": [1.32, -3.92, -1.86], "O209": [2.64, -4.59, -0.9], "O70": [1.68, -4.84, -3.33]}}, "change of HSE06's formation energy in a cell of twice the area, eV": 0.06, "higher_forms_without_the_electronic_search": {"r²SCAN": [{"eV_higher": 0.26, "net_spin_moment_mu_B": 0, "new_bonds_angstrom": {"Zn34–O143": 2.27, "O70–Al164": 1.92, "O73–N274": 1.54, "Al160–N274": 1.95, "Al162–O203": 1.87, "Al174–N274": 1.9, "Al181–O246": 2.03, "Al190–N274": 1.96}, "broken_bonds_angstrom": {"O70–Al194": 2.54, "O73–Al162": 2.57, "O73–Al181": 2.56}}, {"eV_higher": 0.53, "net_spin_moment_mu_B": 0, "new_bonds_angstrom": {"Zn34–O143": 2.25, "O73–N274": 1.58, "Al160–O243": 1.94, "Al160–N274": 2.07, "Al174–N274": 1.89, "Al181–O246": 2.07, "Al190–N274": 1.96}, "broken_bonds_angstrom": {"Zn62–O239": 2.69, "O73–Al181": 2.47, "Al194–O243": 3.32}}, {"eV_higher": 0.61, "net_spin_moment_mu_B": 0, "new_bonds_angstrom": {"Zn34–O143": 2.23, "O87–Al192": 2.1, "O101–Al186": 1.93, "O133–Al182": 1.92, "Al160–O256": 2.02, "Al160–N274": 2.11, "Al174–N274": 1.9, "Al179–O230": 1.91, "Al181–O246": 2.17, "Al190–N274": 1.94, "O243–N274": 1.61}, "broken_bonds_angstrom": {"Ga9–O104": 2.69, "Zn38–O269": 2.5, "O101–Al149": 2.6, "Al167–O256": 3.02, "Al181–O230": 3.52, "Al182–O227": 2.71, "Al194–O243": 3.08}}]}}, {"charge": "0", "formation_energy_eV": {"HSE06": 4.96, "r²SCAN": 4.88}, "in_HSE06": {"net_spin_moment_mu_B": 1, "atoms": [{"atom": "N274", "bonds_angstrom": {"Al160": 1.858, "Al174": 1.91, "Al190": 1.913}, "bond_angles_degrees": [112.3, 122.0, 123.6], "iao_charge": -0.77}], "new_bonds_angstrom": {"Al160–N274": 1.86, "Al174–N274": 1.91, "Al190–N274": 1.91}, "largest_move_of_a_host_atom_angstrom": {"within 5 Å": 0.09, "beyond": 0.05}, "hirshfeld_spins": {"N274": 0.69}, "hyperfine_couplings_MHz": [{"atom": "N274", "isotope": "N-14", "isotropic": 24.3, "principal_values": [-14.2, -14.0, 101.1]}, {"atom": "O243", "isotope": "O-17", "isotropic": -24.0, "principal_values": [-48.5, -11.9, -11.6]}, {"atom": "O73", "isotope": "O-17", "isotropic": -22.3, "principal_values": [-44.3, -11.3, -11.2]}, {"atom": "Al160", "isotope": "Al-27", "isotropic": -34.7, "principal_values": [-36.5, -34.3, -33.2]}], "localised_orbitals": [{"eV": -0.53, "spin": "down", "filling": 1.0, "share_on_the_near_atoms": 0.57, "largest_shares": {"N274": 0.23, "O243": 0.08, "O272": 0.06, "O213": 0.06}}, {"eV": 3.18, "spin": "down", "filling": 0.0, "share_on_the_near_atoms": 0.95, "largest_shares": {"N274": 0.65}}], "included_correction_for_periodic_images_eV": 0.0, "near_atoms_angstrom": {"N274": [0.0, 0.0, 0.0], "Al160": [-1.85, 0.18, -0.07], "Al174": [0.98, -0.89, -1.38], "Al190": [1.02, 0.21, 1.6], "O243": [0.81, -2.31, -0.25], "O73": [1.0, 2.13, -1.1], "O272": [0.17, -1.18, 2.33], "O220": [-1.87, 1.37, -1.39], "Al162": [-0.31, 1.6, -2.23], "O263": [0.8, 1.95, 1.86], "Al171": [-0.1, -2.52, 1.25], "O213": [0.23, 0.02, -2.82], "O196": [2.66, -0.36, 1.25], "Al183": [0.6, 2.93, 0.4], "O246": [2.64, -0.12, -1.62], "O268": [-2.73, 0.27, 1.47], "O134": [-2.96, -1.13, -0.48]}}, "change of HSE06's formation energy in a cell of twice the area, eV": 0.0}, {"charge": "−1", "formation_energy_eV": {"HSE06": 7.0, "r²SCAN": 6.14}, "in_HSE06": {"net_spin_moment_mu_B": 0, "atoms": [{"atom": "N274", "bonds_angstrom": {"Al160": 1.778, "Al190": 1.843, "Al174": 1.872, "Al171": 2.14}, "bond_angles_degrees": [83.1, 93.3, 108.5, 108.7, 121.6, 126.6], "iao_charge": -1.14}], "new_bonds_angstrom": {"Al160–N274": 1.78, "Al171–N274": 2.14, "Al174–N274": 1.87, "Al190–N274": 1.84}, "largest_move_of_a_host_atom_angstrom": {"within 5 Å": 0.36, "beyond": 0.16}, "localised_orbitals": [{"eV": 0.19, "spin": "both", "filling": 1.0, "share_on_the_near_atoms": 0.8, "largest_shares": {"N274": 0.31, "O243": 0.18, "O272": 0.13, "O213": 0.07}}, {"eV": 0.72, "spin": "both", "filling": 1.0, "share_on_the_near_atoms": 0.92, "largest_shares": {"N274": 0.49, "O243": 0.2}}], "included_correction_for_periodic_images_eV": 0.1, "near_atoms_angstrom": {"N274": [-0.14, -0.42, 0.04], "Al190": [0.92, 0.16, 1.44], "Al160": [-1.84, 0.06, -0.09], "Al174": [0.97, -1.01, -1.34], "Al171": [-0.04, -2.29, 1.08], "O73": [1.03, 2.12, -1.07], "O220": [-1.85, 1.32, -1.37], "Al162": [-0.29, 1.56, -2.18], "O263": [0.77, 1.89, 1.8], "O272": [0.31, -1.19, 2.45], "O243": [1.18, -2.47, -0.27], "O213": [0.26, 0.0, -2.82], "O196": [2.63, -0.3, 1.28], "Al183": [0.6, 2.97, 0.41], "O246": [2.62, -0.17, -1.61], "O268": [-2.74, 0.24, 1.45], "O134": [-3.08, -1.13, -0.52]}}, "change of HSE06's formation energy in a cell of twice the area, eV": -0.05, "higher_forms_without_the_electronic_search": {"HSE06": [{"eV_higher": 0.13, "net_spin_moment_mu_B": 0, "new_bonds_angstrom": {"O87–Al192": 2.02, "Al148–O243": 1.82, "Al160–N274": 1.91, "Al171–N274": 1.94, "Al174–N274": 1.91, "Al181–O246": 1.97, "Al190–N274": 1.93}, "broken_bonds_angstrom": {"O101–Al149": 2.67, "Al171–O243": 4.09, "Al190–O238": 2.63}}], "r²SCAN": [{"eV_higher": 0.08, "net_spin_moment_mu_B": 0, "new_bonds_angstrom": {"O87–Al192": 2.03, "Al148–O243": 1.82, "Al160–N274": 1.91, "Al171–N274": 1.94, "Al174–N274": 1.91, "Al181–O246": 1.96, "Al190–N274": 1.93}, "broken_bonds_angstrom": {"O101–Al149": 2.66, "Al171–O243": 4.09, "Al190–O238": 2.65}}, {"eV_higher": 0.64, "net_spin_moment_mu_B": 0, "new_bonds_angstrom": {"Al160–N274": 1.79, "Al171–N274": 2.11, "Al174–O257": 2.05, "Al174–N274": 1.87, "Al181–O246": 1.89, "Al190–N274": 1.84}, "broken_bonds_angstrom": {"O101–Al149": 2.76, "Al144–O222": 2.52, "Al149–O257": 3.11, "Al174–O246": 3.59, "Al190–O238": 2.73}}]}}], "to_add_to_HSE06's_formation_energies_eV": {"with O from amorphous Al₂O₃ that is in equilibrium with the element Al": -5.0}, "charges_tried_and_not_held": {"HSE06": {"+5": "a hole lay in the stack's own filled states, wholly or in part", "+4": "the charge or a change of bonds went elsewhere in the stack"}, "r²SCAN": {"+5": "a hole lay in the stack's own filled states, wholly or in part"}}, "agreement_of_the_functionals": {"formation_energies_of_one_sign": "4 of 5"}, "run_times": ["r²SCAN relaxation in our DFT code, 18 runs (273 atoms): 41 to 620 s each on 16 vCPUs (AMD EPYC, Intel Xeon).", "search of the defect's forms with the learned potential PET-MAD, 2 runs (273 atoms): 147 to 205 s each on 16 vCPUs (Intel Xeon).", "r²SCAN single point with a search for lower states in our DFT code, 4 runs (273 atoms): 140 to 198 s each on 16 vCPUs (AMD EPYC).", "r²SCAN rough single points on the proposed forms in our DFT code, 2 runs (273 atoms): 115 to 126 s each on 16 vCPUs (AMD EPYC, Intel Xeon).", "relaxations with a learned potential, and not DFT, 6 runs (273 atoms): 8 to 15 s each on one shared H100.", "HSE06 relaxation in our DFT code (273 atoms): 400 s on 16 vCPUs (AMD EPYC).", "HSE06 single point with a search for lower states in our DFT code, 2 runs (273 atoms): 607 to 4,955 s each on 32 vCPUs (AMD EPYC, AMD EPYC 9755).", "HSE06 relaxation in our DFT code, 5 runs (273 to 546 atoms): 16 to 30 s each on one H200.", "HSE06 single point with a search for lower states in our DFT code, 3 runs (273 atoms): 36 to 40 s each on one H200.", "r²SCAN relaxation in our DFT code, 9 runs (273 atoms): 17 to 23 s each on one H100.", "r²SCAN single point with a search for lower states in our DFT code, 2 runs (273 atoms): 19 s each on one H100.", "HSE06 relaxation in our DFT code, 10 runs (273 to 546 atoms): 23 to 134 s each on one H100.", "HSE06 single point with a search for lower states in our DFT code, 2 runs (273 atoms): 44 to 47 s each on one H100.", "HISS single point with a search for lower states in our DFT code, 2 runs (273 atoms): 53 to 66 s each on one H100.", "HISS single point with a search for lower states in our DFT code (273 atoms): 625 s on 32 vCPUs (AMD EPYC).", "HISS single point with a search for lower states in our DFT code, 3 runs (273 atoms): 52 to 72 s each on one H200.", "TASK single point with a search for lower states in our DFT code, 2 runs (273 atoms): 14 to 18 s each on one H100.", "TASK single point with a search for lower states in our DFT code, 4 runs (273 atoms): 135 to 378 s each on 16 vCPUs (AMD EPYC, Intel Xeon)."]}